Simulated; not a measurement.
{"formula": "CoC4N2H4Cl2", "space_group": "Cmmm", "property": "altermagnetism and spin splitting", "method": {"name": "r²SCAN+rVV10", "program": "dft", "known_error": "Its classing of a given order agreed with a second analysis for all 137 antiferromagnets in our tests, so it is as sure as the calculated order and structure."}, "notes": ["The remaining notes are on the crystal's structure and ground state.", "Without a U, the gap in r²SCAN+rVV10 of a compound with moments on an open d shell can be several times too narrow.", "r²SCAN+rVV10 can choose the wrong magnetic order, or give one to a crystal that really has none."], "caution": "The crystal's structure or ground state is in some doubt; see the notes after the results.", "structure": {"cell": {"a": 6.994, "b": 12.016, "c": 3.491}, "sites": [["Co", "2a", 0, 0, 0], ["C", "8p", 0.0989, 0.4051, 0], ["N", "4g", 0.3011, 0, 0], ["H", "8p", 0.178, 0.328, 0], ["Cl", "4j", 0, 0.1422, 0.5]], "relaxed_in": "r²SCAN+rVV10", "starting_structure": "a measured one from the Crystallography Open Database"}, "values": {"is_altermagnet": false, "largest_spin_moment_within_a_sphere_μB": 2.55}, "ground_state": {"method": "r²SCAN+rVV10", "program": "dft", "energy_above_hull_meV_per_atom": 182, "magnetic_order": "antiferromagnetic"}, "notes_on_the_results": {"notes": ["In the calculated order, spins are parallel out to 3.49 Å, and opposed in half of the Co–Co pairs at 6.95 Å and in half at 6.99 Å. The real crystal's pattern can be another.", "It isn't an altermagnet, since a translation takes one spin's atoms to the other's, which makes the two spins' bands the same at every k-point. None of the orders that were searched is one.", "The remaining notes are on the crystal's structure and ground state.", "In its magnetic order, a distortion strains the crystal by up to 0.4% and shifts atoms by up to 0.02 Å, which is averaged out in the structure that is given."]}}